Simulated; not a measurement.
{"formula": "HfZrBiAs", "space_group": "P-6m2", "property": "electric field gradients and quadrupole couplings", "method": {"name": "r²SCAN", "program": "dft", "known_error": "In our tests on 74 crystals, 83 quadrupole couplings of various elements lay typically 10% from the measured ones, and within 25% four times in five, though small ones can be far off."}, "notes": ["The gradients are for atoms at rest. Vzz is the tensor's principal value of largest size. A coupling is the size of eQVzz/h, for the isotope's tabulated quadrupole moment Q (Stone, IAEA, INDC(NDS)-0833, 2021, and for Bi arXiv:2503.19488). A site's number counts its element's sites in the structure's order. The gradients are calculated with harder PAW data than usual, which can change the gradients at elements other than Bi by about a tenth.", "Spin–orbit coupling is left out, which can move the gradients at and beside Hf and Bi. In our tests it moved some heavy elements' by next to nothing, and Bi's in Bi₂Se₃ by over half."], "caution": "Some of these results are doubtful; see the notes after them.", "values": {"sites": {"Hf": {"Vzz_1e21_V_per_m2": -4.77, "asymmetry": 0.0, "isotope": "177Hf", "quadrupole_coupling_size_MHz": 389, "highest_NQR_line_MHz": 83.3}, "Zr": {"Vzz_1e21_V_per_m2": -1.93, "asymmetry": 0.0, "isotope": "91Zr", "quadrupole_coupling_size_MHz": 8.23, "highest_NQR_line_MHz": 2.47}, "Bi1": {"Vzz_1e21_V_per_m2": -12.3, "asymmetry": 0.0, "Vzz_axis": "along c", "isotope": "209Bi", "quadrupole_coupling_size_MHz": 126, "highest_NQR_line_MHz": 20.9}, "Bi2": {"Vzz_1e21_V_per_m2": -8.97, "asymmetry": 0.0, "Vzz_axis": "along c", "isotope": "209Bi", "quadrupole_coupling_size_MHz": 91.5, "highest_NQR_line_MHz": 15.2}, "As": {"Vzz_1e21_V_per_m2": 0.82, "asymmetry": 0.0, "isotope": "75As", "quadrupole_coupling_size_MHz": 6.15, "highest_NQR_line_MHz": 3.07}}}, "structure": {"cell": {"a": 3.953, "c": 13.462}, "sites": [["Hf", "2g", 0, 0, 0.3547], ["Zr", "2h", "1/3", "2/3", 0.1481], ["Bi", "1a", 0, 0, 0], ["Bi", "1d", "1/3", "2/3", 0.5], ["As", "2i", "2/3", "1/3", 0.2538]], "relaxed_in": "r²SCAN", "starting_structure": "a calculated one from the Open Quantum Materials Database"}, "ground_state": {"method": "r²SCAN", "program": "dft", "energy_above_hull_meV_per_atom": 0, "magnetic_order": "none"}, "notes_on_the_results": {"notes": ["By Löwdin's projections, Bi1's p orbital along the axis of Vzz holds 1.28 electrons, and the two across it 1.21 each on average; Bi2's p orbital along the axis of Vzz holds 1.27 electrons, and the two across it 1.21 each on average. These counts move charge from anions to cations, so they compare only between sites with like neighbours, and to about 0.03 electron. In our tests an imbalance of under 0.2 electron followed the gradient poorly.", "At Hf, Zr and As, a coarser mesh of k-points may change the gradient by up to a quarter, or by 0.04 × 10²¹ V/m² where it is small."]}, "run_times": {"this_property": ["r²SCAN single point with electric field gradients (8 atoms, 2,646 k-points, 800 eV cutoff): 62 s on 16 vCPUs (AMD EPYC).", "r²SCAN single point with electric field gradients (8 atoms, 1,280 k-points, 800 eV cutoff): 97 s on 4 vCPUs (AMD EPYC).", "r²SCAN single point (8 atoms, 676 k-points): 31 s on 4 vCPUs (AMD EPYC).", "Together these used 25 vCPU-minutes."]}}